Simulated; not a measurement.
{"formula": "KHC5O4S2", "space_group": "P2_1/c", "property": "electric field gradients and quadrupole couplings", "method": {"name": "r²SCAN+rVV10", "program": "dft", "known_error": "In our tests on 74 crystals, 83 quadrupole couplings of various elements lay typically 10% from the measured ones, and within 25% four times in five, though small ones can be far off."}, "notes": ["The gradients are for atoms at rest. Vzz is the tensor's principal value of largest size. A coupling is the size of eQVzz/h, for the isotope's tabulated quadrupole moment Q (Stone, IAEA, INDC(NDS)-0833, 2021). A site's number counts its element's sites in the structure's order.", "Our tests had no ²H. Where water or a CH₃, NH₃ or NH₄ group turns, a measured coupling is an average, and can be far smaller."], "caution": "Some of these results are doubtful; see the notes after them.", "structure": {"cell": {"a": 8.818, "b": 3.887, "c": 23.551, "beta": 109.1}, "sites": [["K", "4e", 0.0813, 0.0367, 0.1837], ["H", "4e", 0.4665, 0.7478, 0.7952], ["C", "4e", 0.2657, 0.5459, 0.8183], ["C", "4e", 0.3432, 0.0278, 0.6468], ["C", "4e", 0.3906, 0.1012, 0.372], ["C", "4e", 0.4473, 0.6089, 0.1137], ["C", "4e", 0.4942, 0.0804, 0.9739], ["O", "4e", 0.1236, 0.0341, 0.3113], ["O", "4e", 0.1994, 0.5474, 0.1285], ["O", "4e", 0.3074, 0.7413, 0.7827], ["O", "4e", 0.4041, 0.2262, 0.6931], ["S", "4e", 0.3091, 0.2027, 0.9217], ["S", "4e", 0.3377, 0.6848, 0.5472]], "relaxed_in": "r²SCAN+rVV10", "starting_structure": "a measured one from the Crystallography Open Database"}, "values": {"sites": {"K": {"Vzz_1e21_V_per_m2": 1.99, "asymmetry": 0.06, "Vzz_axis": "at 90° to its shortest bond (to O)", "isotope": "39K", "quadrupole_coupling_size_MHz": 2.89, "highest_NQR_line_MHz": 1.45}, "H": {"Vzz_1e21_V_per_m2": 0.9, "asymmetry": 0.47, "isotope": "2H", "quadrupole_coupling_size_MHz": 0.062, "highest_NQR_line_MHz": 0.054}, "C1": {"Vzz_1e21_V_per_m2": 3.25, "asymmetry": 0.16}, "C2": {"Vzz_1e21_V_per_m2": 3.19, "asymmetry": 0.54}, "C3": {"Vzz_1e21_V_per_m2": -1.96, "asymmetry": 0.12}, "C4": {"Vzz_1e21_V_per_m2": -1.73, "asymmetry": 0.34}, "C5": {"Vzz_1e21_V_per_m2": 2.43, "asymmetry": 0.27}, "O1": {"Vzz_1e21_V_per_m2": -13.3, "asymmetry": 0.45, "isotope": "17O", "quadrupole_coupling_size_MHz": 8.23, "highest_NQR_line_MHz": 2.38}, "O2": {"Vzz_1e21_V_per_m2": -14.0, "asymmetry": 0.27, "isotope": "17O", "quadrupole_coupling_size_MHz": 8.69, "highest_NQR_line_MHz": 2.57}, "O3": {"Vzz_1e21_V_per_m2": 10.2, "asymmetry": 0.96, "isotope": "17O", "quadrupole_coupling_size_MHz": 6.34, "highest_NQR_line_MHz": 1.69}, "O4": {"Vzz_1e21_V_per_m2": 11.5, "asymmetry": 0.2, "isotope": "17O", "quadrupole_coupling_size_MHz": 7.14, "highest_NQR_line_MHz": 2.12}, "S1": {"Vzz_1e21_V_per_m2": -20.2, "asymmetry": 0.99, "isotope": "33S", "quadrupole_coupling_size_MHz": 33.8, "highest_NQR_line_MHz": 19.5}, "S2": {"Vzz_1e21_V_per_m2": -20.9, "asymmetry": 0.96, "isotope": "33S", "quadrupole_coupling_size_MHz": 35.1, "highest_NQR_line_MHz": 20.1}}}, "ground_state": {"method": "r²SCAN+rVV10", "program": "dft", "energy_above_hull_meV_per_atom": 195, "magnetic_order": "none"}, "notes_on_the_results": {"notes": ["Among the atoms of K, Vzz lies along 2 different directions.", "Where the asymmetry is near 1, Vzz's sign and axis say little.", "The remaining notes are on the crystal's structure and ground state.", "At its size, the gap in r²SCAN+rVV10 is typically 20 to 40% too narrow, by our tests, and can be under half the real one."]}, "run_times": {"this_property": ["r²SCAN+rVV10 single point with electric field gradients (52 atoms, 64 k-points): 30 s on 16 vCPUs (AMD EPYC)."]}}